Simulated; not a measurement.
{"formula": "NaYbP2S6", "space_group": "P-1", "property": "relaxed structure and ground state", "method": {"name": "rVV10", "program": "VASP 6.6.1", "in_general": "The crystal is relaxed with density functional theory in VASP, a plane-wave PAW code, using rVV10, a nonlocal van der Waals functional, with spin. DFT starts from a learned potential's guess (PET-MAD or PET-OMat) where that lies near the starting structure, and from the starting structure too where the guess goes far. A few collinear magnetic orders are tried wherever a moment survives, and the relaxation keeps the starting symmetry unless such an order lowers it. All this is at 0 K, for perfectly ordered crystals, without zero-point energy, spin–orbit coupling or a Hubbard U. VASP gives the energies, forces and stresses, and our own optimiser moves the atoms and the cell, with the stress corrected for the finite cutoff.", "caveats": ["The ground state's runs didn't search the filling of the open d or f shell, so a state of lower energy, perhaps with a gap, may have been missed."]}, "notes": ["Yb's 4f electrons are in the valence. Functionals often place such levels poorly, and we haven't tested rVV10 on them."], "structure": {"cell": {"a": 6.943, "b": 7.118, "c": 9.169, "alpha": 87.52, "beta": 86.96, "gamma": 88.76}, "sites": [["Na", "2i", 0.0337, 0.0995, 0.223], ["Yb", "2i", 0.4835, 0.6173, 0.2467], ["P", "2i", 0.1501, 0.5367, 0.5325], ["P", "2i", 0.4335, 0.8879, 0.9348], ["S", "2i", 0.1386, 0.5311, 0.7555], ["S", "2i", 0.2016, 0.7903, 0.0624], ["S", "2i", 0.2051, 0.7939, 0.4348], ["S", "2i", 0.3321, 0.3313, 0.4506], ["S", "2i", 0.352, 0.3172, 0.0663], ["S", "2i", 0.3693, 0.0137, 0.7392]], "relaxed_in": "rVV10", "starting_structure": "a measured one from the Crystallography Open Database", "before_relaxation": {"space_group": "P-1", "cell": {"a": 6.824, "b": 7.037, "c": 9.107, "alpha": 87.17, "beta": 87.62, "gamma": 88.3}, "sites": [["Na", "2i", 0.0317, 0.1023, 0.2323], ["Yb", "2i", 0.4727, 0.6186, 0.2441], ["P", "2i", 0.15, 0.536, 0.5269], ["P", "2i", 0.4341, 0.8913, 0.9355], ["S", "2i", 0.153, 0.5268, 0.7489], ["S", "2i", 0.2023, 0.7959, 0.059], ["S", "2i", 0.2029, 0.7916, 0.4293], ["S", "2i", 0.3329, 0.3335, 0.4425], ["S", "2i", 0.3536, 0.3193, 0.0595], ["S", "2i", 0.3762, 0.0191, 0.7402]]}}, "values": {"volume_Å3_per_atom": 22.6, "density_g_per_cm3": 3.31, "formation_energy_eV_per_atom": -0.844, "band_gap_eV": 0.0, "magnetic_order": "ferromagnetic", "net_spin_moment_μB_per_formula_unit": 0.96, "largest_atomic_spin_moment_μB": 0.55}, "measured": ["Measured at an unlisted temperature: a = 6.824 Å, b = 7.037 Å, c = 9.107 Å, α = 87.17°, β = 87.62° and γ = 88.30° (Goh et al., Journal of Solid State Chemistry 160, 195, 2001; COD 1526108). The relaxed volume is 3.6% larger. In the measured cell, the relaxed fractional coordinates put every atom within 0.12 Å of its measured place."], "notes_on_the_results": {"notes": ["Relaxed NaYbP₂S₆: space group P-1, 20 atoms in the primitive cell, 22.60 Å³ per atom, 3.31 g/cm³", "Neighbours: Na has 8 S at 2.87 to 3.57 Å [1 more S at 4.24 Å]. Yb has 8 S at 2.81 to 3.16 Å. P1 and P2 have 3 S at 2.04 to 2.06 Å and 1 P at 2.27 to 2.28 Å. S1 and S6 have 1 P at 2.04 Å, 1 Yb at 2.81 to 2.85 Å and 1 Na at 2.87 to 2.93 Å. S2 has 1 P at 2.05 Å, 1 Yb at 2.88 Å and 2 Na at 2.89 and 3.22 Å. S3 has 1 P at 2.04 Å, 1 Yb at 2.83 Å and 2 Na at 3.11 and 3.57 Å. S4 has 1 P at 2.05 Å, 2 Yb at 2.88 and 3.16 Å and 1 Na at 3.50 Å. S5 has 1 P at 2.06 Å, 2 Yb at 2.95 and 3.05 Å and 1 Na at 3.00 Å. The shortest Yb–P distance is 3.41 Å and Na–P 3.62 Å.", "DFT ends in this structure from the starting structure.", "Formation energy: −0.844 eV per atom, from bcc Na (space group Im-3m), fcc Yb (space group Fm-3m), black P (space group Cmce; measured enthalpies usually start from red P or else from white P, which lies higher) and orthorhombic S₈ (space group Fddd).", "Magnetism: undecided, since the lowest states are too close to rank with confidence. One has opposed spins and no net moment, and the results here are for another, which is ferromagnetic, with a net moment of 0.96 μB per formula unit (μ₀M = 0.050 T). The moments within atomic spheres, whose radii are about 0.4 of each atom's shortest bond and so grow with it, are Yb 0.55, S2 0.03, S3 0.07, S4 0.03 μB.", "This is the lowest state found from 17 collinear starts. On the structure relaxed from parallel spins, rougher runs with fewer k-points give the states these energies in meV per Yb, by the share of Yb–Yb pairs that are opposed: parallel, 0; half at 4.88 Å, none at 6.94 Å and all at 7.12 Å, +4.5; half at 4.88 Å, 1/3 at 6.94 Å and none at 7.12 Å, +4.6; half at 4.88 Å, none at 6.94 Å and none at 7.12 Å, +4.9; all at 4.88 Å, 2/3 at 6.94 Å and all at 7.12 Å, +6.0. The list leaves out further states, from +5.2 up.", "Band gap (rVV10): none, so it is a metal. The density of states at the Fermi level, averaged over about 0.1 eV, is 0.86 per eV per atom. Its spin polarisation is 75%, in favour of the minority spin. It is on the verge of being a half-metal, and isn't counted as one: the majority spin has a gap of 2.62 eV, with the Fermi level within 0.05 eV of its lower edge."]}, "run_times": {"this_calculation": ["VASP, rVV10 single point, 22 runs: from 2.1 min (20 atoms, 12 k-points, spin-polarised, light settings) to 3.7 h (40 atoms, 32 k-points, spin-polarised, light settings) on 32 vCPUs, summing to 14 h.", "The learned potential PET-OMat, finite-difference Hessian to precondition DFT's relaxation, 4 runs: from 11 s (40 atoms) to 15 s (20 atoms) on 4 vCPUs, summing to 53 s.", "VASP, rVV10 relaxation, unfinished (20 atoms, 48 k-points, spin-polarised): 10 h on 32 vCPUs (AMD EPYC).", "VASP, rVV10 relaxation, 3 runs (spin-polarised, 6 steps): from 2.0 h (20 atoms, 54 k-points) to 8.5 h (40 atoms, 30 k-points) on 32 vCPUs, summing to 13 h.", "VASP, rVV10 single point with band energies (20 atoms, 108 k-points, bands at 199 k-points, spin-polarised): 19 min on 32 vCPUs (AMD EPYC).", "Together these used 1176 vCPU-hours."]}}